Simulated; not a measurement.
{"compound": "Fe(C5H6ClO2)3", "formula": "C15H18Cl3FeO6", "g_per_mol": 456.5, "ligands_with_charges_guessed_from_their_bond_lengths": {"C5H6ClO2": "CC(=O)C(Cl)=C(C)[O-], bound by 2 O"}, "crystal": "The start is a measured structure (at 293 K, Perdih, 2012, doi:10.1107/S1600536812023215; COD 2235089). As it's used here, it's in C2/c and is made of molecules, with 2 C15H18Cl3FeO6 in a primitive cell.", "method": "Plane-wave PAW DFT in VASP 6.6.1, at 520 eV, without spin–orbit coupling. rev-vdW-DF2 relaxed the crystal, with its cell and in its starting symmetry unless a mode at Γ proved clearly unstable, and the free molecule. r²SCAN-D4, r²SCAN+rVV10 and, in all but the dearest crystals, PBE0-D4 are single points on those structures. The compound is taken to stay this crystal and to evaporate whole: melting, other crystal forms, the loss of a ligand and decomposition weren't calculated, so a value doesn't show that it can be sublimed. Each molecule is in a cube that keeps it over 9 Å from its images, with a dipole correction. The crystal's k-mesh is 2×2×2 for its energies, in a primitive cell of 9.2×9.2×12.6 Å. PBE0's exact exchange is cut off at 7 Å in both phases. No larger or smaller molecule was tried in the vapour. Its vibrations weren't calculated, so it has no vapour pressure, and the crystal's stability is untested.", "known_errors": ["In a check against measurements, rev-vdW-DF2 met our marks for enthalpies and temperatures, but missed our mark for changes between like compounds. They're mostly halides, carbonyls, cyclopentadienyls and β-diketonates, with no amide or alkoxide. Some vibrations, single points and gases' shapes were redone after its first scores.", "On 69 measured crystals the enthalpy's mean error was 13% in rev-vdW-DF2, 13% in r²SCAN-D4, 19% in r²SCAN+rVV10 and 11% in PBE0-D4, with biases of +8%, +3%, +17% and +3%. Part of that is the measurements', as two of one compound differ by 13% on average, in the 39 that have several. In rev-vdW-DF2 the change between 92 like pairs was off by 14 kJ/mol (81% of its mean size), with the right sign in 40 of the 53 changes of 10 kJ/mol or more.", "On 29, the kelvins at which a measured pressure is reached were off by 8%, 12%, 8% and 12%, in that order of methods, and the pressures by a mean 1.0, 1.6, 1.0 and 1.7 powers of ten. For the 16 metal-organics, hypothetical packings included, log10 of the calculated pressure over the measured one averaged +1.2, +1.9, +0.1 and +2.4, and 9 M(acac)3's entropies of sublimation were 12 to 20% too high, which r²SCAN+rVV10's high enthalpies offset.", "Hypothetical packings were off by 24% in 25 enthalpies and 15% in 6 temperatures, in rev-vdW-DF2. The worst temperature, ZrBr4's, was off by -44%.", "A second DFT program, our DFT code, repeated 44 early crystals' static energies on the same structures. It differed by a mean 1.5% in r²SCAN+rVV10, but was always lower in rev-vdW-DF2: by 4 to 7% for compounds with carbon, and by up to 18% for halides.", "In small crystals, 680 eV (six tested) or finer grids (five) moved the static energies by 0.6% at most. Another 3 Å on the least vacuum and the mesh's least repeat (eleven) moved them by up to 0.3%, or 2% in SbI3. A larger cell for the vibrations moved six crystals' entropies by up to 1.6%, and their lowest optical modes by up to 7%, but in 39 whose first cell had forces of over 0.04 eV/Å it moved the entropy by up to 6%, and in 17 of those a low mode by 10 to 58%. ", "For a random 30 early molecules of over 35 atoms, a longer search of the gas's shapes, from another seed, gained at most 0.6 kJ/mol (0.3% of the static energy). "], "spin": {"net_unpaired_electrons": "5", "about": "The lowest that was found in r²SCAN, for the molecule in its starting shape. It's held in both phases, with the crystal's molecules parallel.", "others_in_kJ_per_mol_above_it": {"3": 86, "1": 86}}, "sublimation": [{"change": "Fe(C5H6ClO2)3, crystal → Fe(C5H6ClO2)3, gas", "static_energy_kJ_per_mol": {"rev-vdW-DF2": 153.1, "r²SCAN-D4": 140.5, "r²SCAN+rVV10": 161.3, "PBE0-D4": 137.1, "range": "24.2 kJ/mol, 16% of their mean size"}, "enthalpy_at_298_K_kJ_per_mol_guessed_as_2RT_less": {"rev-vdW-DF2": 148.1, "r²SCAN-D4": 135.6, "r²SCAN+rVV10": 156.3, "PBE0-D4": 132.2, "range": "24.1 kJ/mol, 17% of their mean size"}}], "parts_of_the_first_static_energy_kJ_per_mol": {"parting_the_rigid_molecules_in_rev-vdW-DF2": 161.3, "their_relaxing_in_the_gas_in_rev-vdW-DF2": -8.2, "the_D4_term_of_r²SCAN-D4": 88.4, "the_D4_term_of_PBE0-D4": 150.4}, "in_rev-vdW-DF2": {"mean_bonds_Å": {"measured": {"Fe–O": 1.989}, "relaxed_crystal": {"Fe–O": 2.019}, "gas": {"Fe–O": 2.013}}, "crystal": {"density_g_per_cm3": 1.655, "short_contacts_between_molecules_Å": {"Cl···H": 2.68, "H···H": 2.25, "C···H": 2.83, "Fe···Cl": 4.11}, "space_group": "C2/c", "hall_symbol": "-C 2yc", "cell_Å_and_degrees": [15.815, 9.286, 12.614, 90.0, 98.478, 90.0], "fractional_sites": "Fe 0.5000 0.2206 0.7500; Cl 0.7055 0.9075 0.5807; Cl 0.5000 0.6627 0.7500; O 0.3847 0.2447 0.7960; O 0.4548 0.3568 0.6291; O 0.4640 0.0594 0.6452; C 0.8074 0.8571 0.6433; C 0.5000 0.8512 0.7500; C 0.3137 0.2911 0.7452; C 0.8778 0.8899 0.5899; C 0.4700 0.9217 0.6525; C 0.7361 0.7747 0.8002; C 0.8645 0.9670 0.4840; C 0.4429 0.8362 0.5526; H 0.7048 0.8798 0.8074; H 0.2558 0.2270 0.8796; H 0.6878 0.7046 0.7538; H 0.9261 0.9961 0.4597; H 0.8251 0.0642 0.4874; H 0.8288 0.8964 0.4226; H 0.4216 0.9077 0.4850; H 0.3912 0.7610 0.5641; H 0.4959 0.7695 0.5324"}, "gas": {"Fe(C5H6ClO2)3": {"search": "The learned potential OrbMol-v2 relaxed 24 shaken starts, with any groups turned, and no other isomer tried. DFT relaxed the shape that it has in the crystal's start, and the potential's lowest. They ended within 0.3 kJ/mol.", "ligand_atoms_at_bonding_distance": "Fe has 6 O", "dipole_D_in_r²SCAN": 0.55, "structure_Å": "Fe 0.157 0.018 0.507; Cl 0.293 3.914 3.752; Cl 1.364 -4.389 -1.601; Cl -2.209 0.394 -3.930; O -0.878 0.535 2.135; O 1.589 1.199 1.231; O 1.301 -0.495 -1.102; O 0.721 -1.747 1.231; O -0.499 1.582 -0.600; O -1.426 -0.953 -0.326; C 0.317 2.476 2.757; C 1.189 -2.837 -0.810; C -1.612 0.355 -2.285; C -0.794 1.603 2.838; C 1.479 2.225 1.992; C 1.439 -1.674 -1.580; C 0.905 -2.834 0.575; C -1.006 1.528 -1.775; C -1.860 -0.812 -1.523; C -1.932 1.886 3.778; C 2.660 3.152 2.053; C 1.893 -1.779 -3.010; C 0.821 -4.117 1.352; C -0.945 2.784 -2.599; C -2.663 -1.951 -2.091; H -2.424 2.834 3.509; H -1.572 2.002 4.812; H -2.655 1.064 3.719; H 3.462 2.748 1.424; H 3.015 3.274 3.088; H 2.377 4.155 1.697; H 1.105 -2.243 -3.626; H 2.782 -2.421 -3.103; H 2.108 -0.773 -3.388; H 1.724 -4.729 1.213; H 0.680 -3.881 2.413; H -0.028 -4.720 0.993; H -0.531 3.592 -1.985; H -1.939 3.064 -2.980; H -0.302 2.626 -3.480; H -2.811 -2.704 -1.309; H -2.127 -2.405 -2.941; H -3.632 -1.605 -2.479"}}}, "run_times": ["r²SCAN single point on a molecule, to choose its spin, in VASP, 3 runs (43 atoms): 188 to 264 s each on 16 vCPUs (AMD EPYC, Intel Xeon).", "rev-vdW-DF2 relaxation of a crystal and its cell in VASP (86 atoms): 2,146 s on 16 vCPUs (AMD EPYC).", "single points on a crystal, up to r²SCAN+rVV10, in VASP (86 atoms): 1,319 s on 16 vCPUs (AMD EPYC).", "single points on a crystal, up to PBE0, in VASP (86 atoms): 9,612 s on 32 vCPUs (AMD EPYC).", "rev-vdW-DF2 single point on a molecule in its crystal's shape, in VASP (43 atoms): 2,958 s on 16 vCPUs (AMD EPYC).", "a search of a molecule's shapes, with the learned potential OrbMol-v2 (43 atoms): 128 s on 8 vCPUs (AMD EPYC).", "rev-vdW-DF2 relaxation of a molecule in VASP, 2 runs (43 atoms): 3,319 to 4,330 s each on 16 vCPUs (AMD EPYC).", "single points on a molecule, up to r²SCAN+rVV10, in VASP (43 atoms): 2,940 s on 16 vCPUs (AMD EPYC).", "single points on a molecule, up to PBE0, in VASP (43 atoms): 4,306 s on 16 vCPUs (AMD EPYC)."]}